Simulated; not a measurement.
{"formula": "YPd14Sb", "space_group": "P4/mmm", "property": "band gap", "method": {"name": "HSE06, without phonons or spin–orbit coupling", "program": "dft", "known_error": "In our tests HSE06 closed several narrow gaps, of up to 0.3 eV, and an optical one of 0.75 eV. A zero can also be false where the real crystal has a lower symmetry."}, "structure": {"cell": {"a": 5.651, "c": 7.898}, "sites": [["Y", "1a", 0, 0, 0], ["Pd", "1b", 0, 0, 0.5], ["Pd", "1d", 0.5, 0.5, 0.5], ["Pd", "2e", 0, 0.5, 0.5], ["Pd", "2f", 0, 0.5, 0], ["Pd", "8r", 0.2524, 0.2524, 0.2547], ["Sb", "1c", 0.5, 0.5, 0]], "relaxed_in": "r²SCAN", "starting_structure": "a calculated one from the Alexandria database"}, "values": {"band_gap_eV": 0.0, "band_gap_with_spin_orbit_eV": null}, "ground_state": {"method": "r²SCAN", "program": "dft", "energy_above_hull_meV_per_atom": 27, "band_gap_eV": 0.0, "band_gap_with_spin_orbit_eV": 0.0, "magnetic_order": "none"}, "notes_on_the_results": {"notes": ["HSE06 with spin–orbit coupling wasn't run, since so plain a metal would have no gap with it either."]}, "run_times": {"this_property": ["HSE06 single point with band energies (16 atoms, 64 k-points, bands at 7 k-points): 75 s on 16 vCPUs (Intel Xeon)."]}}